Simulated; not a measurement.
{"formula": "AgVS2", "space_group": "P6_3/mmc", "property": "Bader charges", "method": {"name": "r²SCAN, with Bader's analysis of the density", "program": "our DFT code", "known_error": "In our tests on over 100 crystals, our DFT code's and VASP's mean charges of an element differed by 0.01 e in the median, and by about 0.3 e at most, in perchlorates, where our DFT code's match a calculation with all the electrons."}, "notes": ["A Bader charge is not an oxidation state: in a salt it's usually smaller, and in an alloy it also counts how the atoms share the space.", "Our own script averages the atoms' charges, and gives any maximum of the density on a bond between two like atoms of a non-metal or metalloid to those atoms.", "Electrons between the atoms, as in an electride, count as an atom's unless the density has a maximum there.", "The remaining notes are on the crystal's structure and ground state.", "r²SCAN can give a metal moments that are too large, or that the real one lacks, and can choose the wrong order."], "caution": "The crystal's structure or ground state is in some doubt; see the notes after the results.", "structure": {"cell": {"a": 3.246, "c": 15.316}, "sites": [["Ag", "2a", 0, 0, 0], ["V", "2c", "1/3", "2/3", 0.25], ["S", "4e", 0, 0, 0.1565]], "relaxed_in": "r²SCAN", "starting_structure": "a calculated one, made by putting other elements into a structure from the Materials Project or the Crystallography Open Database and relaxing it with the learned potential PET-OMat"}, "values": {"mean_charges_e": {"Ag": 0.3, "V": 1.44, "S": -0.87}, "mean_basin_volumes_Å3": {"Ag": 21.2, "V": 9.2, "S": 19.7}}, "ground_state": {"method": "r²SCAN", "program": "our DFT code", "energy_above_hull_meV_per_atom": 6, "magnetic_order": "antiferromagnetic"}, "notes_on_the_results": {"notes": ["The remaining notes are on the crystal's structure and ground state.", "Learned potentials relaxed some other structures of this formula and put them higher, and DFT didn't calculate them, so one may still be lower.", "In its magnetic order, a distortion strains the crystal by up to 0.4% and shifts atoms by up to 0.06 Å, which is averaged out in the structure that is given.", "The ground state's bands, in r²SCAN, touch or overlap only slightly, and that functional can close a real gap."]}, "run_times": {"this_property": ["Our DFT code, r²SCAN single point with Bader charges (16 atoms, 512 k-points, spin-polarised): 83 s on 16 vCPUs (AMD EPYC)."]}}